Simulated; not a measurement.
{"series": "XPS lines: A vacancy of O, in a stack of amorphous SiO₂ between TiN(001) electrodes with 1.7 more O per nm², by its depth", "what_changes": "its depth. The atom with the hole differs too, as each member says", "about": "These values are gathered from the members' own records, and the series may have further members that aren't given here. A pair of members is compared in the methods that have both. The methods disagree on it if two put it in opposite orders, each by more than any stated margin, and it's otherwise too close to tell if one is within that margin. Signs are counted likewise. A percentage is null where the mean size is within the margin. Agreement between methods doesn't show that they're right.", "quantities": [{"quantity": "the change that the defect makes in an atom's O 1s binding energy, in eV", "methods_and_checks": ["XPS binding energies by ΔSCF in VASP 6.6.1, with plane waves to 420 eV and PAW potentials, in the meta-GGA r²SCAN, the meta-GGA LAK and the GGA PBEsol, each self-consistent. A binding energy is the total energy with one core electron taken from one atom, less the ground state's, with the atoms held. The valence electrons relax about the hole. The hole is spherical and has no spin, and the other core electrons are frozen, so there are no multiplets, spin–orbit splittings, satellites or widths. The structures were relaxed beforehand in our DFT code's r²SCAN. The runs have the one k-point (¼, ¼, 0), 0.2 eV of Gaussian smearing and no spin. The electron goes to the Fermi level, so the cell stays neutral. The hole's periodic images are removed by this study's own model of a Gaussian charge between grounded plates, with the oxide's calculated optical permittivity. The metal's electrons screen the hole, partly on its own atom, whose gain is counted in the bands within about 1 eV of the Fermi level. Holes are made only in the metal and within about 5.5 Å of it, since in so small a cell a further one and its images can pull the oxide's conduction band down to the Fermi level. The defect has the lowest form that a search found near its site, from starts that were built by rule or proposed by learned potentials. It's named as it was built, and its bonds show what it became. Only a few of the added and near atoms have a hole. Most near ones were picked for a bond to an added atom or for the largest change of their potential in our DFT code, so they aren't typical. The Fermi level sets its charge. Its own images are removed by that model too, with the static permittivity and a charge that is fitted to the far atoms' levels. Each binding energy is calculated as a difference from the same line in a gas, and put on an absolute scale by the measured O 1s at 539.9 eV in H₂O (as given in Huang, J. Chem. Theory Comput., 20, 7990, 2024). A shift uses no measured value. Against measurements, this study's HSE06 values (r²SCAN's at metals) were off on average by 0.32 eV (28.4%) in 55 shifts of atoms at interfaces or defects (with the right sign in 50 of the 51 of 0.3 eV or more), 0.33 eV (12.1%) in 16 shifts between layers (with the right sign in 16 of the 16 of 0.3 eV or more) and 0.42 eV (42% of a typical shift of 1 eV) in 38 lines counted from another element's or from a metal's Fermi level. Our marks are 25% with nine right signs in ten for each of the first two groups, and 0.5 eV for the third. By those, the first misses. Without GeO₂'s values, whose miss led us to change Ge's PAW file, the first group was 0.29 eV (26.6%) off, and the first misses. 49 more measured values have no calculated one. A measured peak's assignment to a bonding is itself often inferred, and some were measured on another shell, as Ga's and Ge's 3d. Of the shifts in the first two groups, O's 12 were 0.50 eV (32.1%) off. As a test of the frozen core, HSE06's shifts between gas molecules were set against all-electron ΔSCF in PySCF: O 1s was, on average over 15 shifts, 0.02 eV (1%) off. Each value is one atom's, in one small model, and atoms of one bonding differ by a few tenths of an eV in a glass. The core is frozen but for the hole."], "members": [{"member": "a vacancy of O (built at O241), 2.0 Å into the amorphous SiO₂ from the electrode's outer plane at interface 1: O171, 2.3 Å from the defect's centre, with bonds to two Si and one Ti", "r²SCAN": -0.28, "LAK": -0.29, "PBEsol": -0.28}, {"member": "a vacancy of O (built at O241), 2.0 Å into the amorphous SiO₂ from the electrode's outer plane at interface 1: O176, 2.4 Å from the defect's centre, with bonds to one Si and one Ti", "r²SCAN": -0.15, "LAK": -0.16, "PBEsol": -0.14}, {"member": "a vacancy of O (built at O138), 3.9 Å into the amorphous SiO₂ from the electrode's outer plane at interface 1: O165, 2.6 Å from the defect's centre, with bonds to two Si", "r²SCAN": -0.34, "LAK": -0.37, "PBEsol": -0.33}, {"member": "a vacancy of O (built at O150), 1.9 Å into the amorphous SiO₂ from the electrode's outer plane at interface 2: O266, 2.4 Å from the defect's centre, with bonds to two Si", "r²SCAN": -0.83, "LAK": -0.82, "PBEsol": -0.81}], "agreement": {"margin": 0.1, "all methods": {"on_each_member's_sign": {"agree": 4, "disagree": 0}, "on_each_pair's_order": {"agree": 5, "disagree": 0, "too_close_to_tell": 1}}, "LAK against r²SCAN": {"on_each_member's_sign": {"agree": 4, "disagree": 0}, "on_each_pair's_order": {"agree": 5, "disagree": 0, "too_close_to_tell": 1}, "mean_difference": -0.01, "mean_absolute_difference_as_percent_of_the_mean_size": 3.7, "mean_absolute_difference_in_changes_between_members_as_percent_of_their_mean_size": 5.7}, "PBEsol against r²SCAN": {"on_each_member's_sign": {"agree": 4, "disagree": 0}, "on_each_pair's_order": {"agree": 5, "disagree": 0, "too_close_to_tell": 1}, "mean_difference": 0.01, "mean_absolute_difference_as_percent_of_the_mean_size": 2.5, "mean_absolute_difference_in_changes_between_members_as_percent_of_their_mean_size": 2.9}}}, {"quantity": "the change that the defect makes in an atom's Si 2p binding energy, in eV", "methods_and_checks": ["XPS binding energies by ΔSCF in VASP 6.6.1, with plane waves to 420 eV and PAW potentials, in the meta-GGA r²SCAN, the meta-GGA LAK and the GGA PBEsol, each self-consistent. A binding energy is the total energy with one core electron taken from one atom, less the ground state's, with the atoms held. The valence electrons relax about the hole. The hole is spherical and has no spin, and the other core electrons are frozen, so there are no multiplets, spin–orbit splittings, satellites or widths. The structures were relaxed beforehand in our DFT code's r²SCAN. The runs have the one k-point (¼, ¼, 0), 0.2 eV of Gaussian smearing and no spin. The electron goes to the Fermi level, so the cell stays neutral. The hole's periodic images are removed by this study's own model of a Gaussian charge between grounded plates, with the oxide's calculated optical permittivity. The metal's electrons screen the hole, partly on its own atom, whose gain is counted in the bands within about 1 eV of the Fermi level. Holes are made only in the metal and within about 5.5 Å of it, since in so small a cell a further one and its images can pull the oxide's conduction band down to the Fermi level. The defect has the lowest form that a search found near its site, from starts that were built by rule or proposed by learned potentials. It's named as it was built, and its bonds show what it became. Only a few of the added and near atoms have a hole. Most near ones were picked for a bond to an added atom or for the largest change of their potential in our DFT code, so they aren't typical. The Fermi level sets its charge. Its own images are removed by that model too, with the static permittivity and a charge that is fitted to the far atoms' levels. Each binding energy is calculated as a difference from the same line in a gas, and put on an absolute scale by the measured Si 2p at 107.3 eV in SiH₄ (as given in Ozaki, arXiv:1607.05544, 2016). A shift uses no measured value. Against measurements, this study's HSE06 values (r²SCAN's at metals) were off on average by 0.32 eV (28.4%) in 55 shifts of atoms at interfaces or defects (with the right sign in 50 of the 51 of 0.3 eV or more), 0.33 eV (12.1%) in 16 shifts between layers (with the right sign in 16 of the 16 of 0.3 eV or more) and 0.42 eV (42% of a typical shift of 1 eV) in 38 lines counted from another element's or from a metal's Fermi level. Our marks are 25% with nine right signs in ten for each of the first two groups, and 0.5 eV for the third. By those, the first misses. Without GeO₂'s values, whose miss led us to change Ge's PAW file, the first group was 0.29 eV (26.6%) off, and the first misses. 49 more measured values have no calculated one. A measured peak's assignment to a bonding is itself often inferred, and some were measured on another shell, as Ga's and Ge's 3d. Of the shifts in the first two groups, Si's 36 were 0.20 eV (10.8%) off. As a test of the frozen core, HSE06's shifts between gas molecules were set against all-electron ΔSCF in PySCF: Si 2p was, on average over 5 shifts, 0.26 eV (12%) too large. Each value is one atom's, in one small model, and atoms of one bonding differ by a few tenths of an eV in a glass. The core is frozen but for the hole."], "members": [{"member": "a vacancy of O (built at O241), 2.0 Å into the amorphous SiO₂ from the electrode's outer plane at interface 1: Si259, 1.4 Å from the defect's centre, with bonds to two O, one N and one Si", "r²SCAN": -0.79, "LAK": -0.8, "PBEsol": -0.68}, {"member": "a vacancy of O (built at O138), 3.9 Å into the amorphous SiO₂ from the electrode's outer plane at interface 1: Si216, 1.5 Å from the defect's centre, with bonds to three O and one Si", "r²SCAN": -0.75, "LAK": -0.78, "PBEsol": -0.66}, {"member": "a vacancy of O (built at O138), 3.9 Å into the amorphous SiO₂ from the electrode's outer plane at interface 1: Si239, 1.4 Å from the defect's centre, with bonds to three O and one Si", "r²SCAN": -0.74, "LAK": -0.76, "PBEsol": -0.65}, {"member": "a vacancy of O (built at O248), 3.8 Å into the amorphous SiO₂ from the electrode's outer plane at interface 2: Si141, 1.3 Å from the defect's centre, with bonds to three O and one Si", "r²SCAN": -0.82, "LAK": -0.86, "PBEsol": -0.72}, {"member": "a vacancy of O (built at O248), 3.8 Å into the amorphous SiO₂ from the electrode's outer plane at interface 2: Si197, 1.4 Å from the defect's centre, with bonds to three O and one Si", "r²SCAN": -0.6, "LAK": -0.63, "PBEsol": -0.51}, {"member": "a vacancy of O (built at O150), 1.9 Å into the amorphous SiO₂ from the electrode's outer plane at interface 2: Si205, 1.2 Å from the defect's centre, with bonds to three O and one Ti", "r²SCAN": -1.48, "LAK": -1.52, "PBEsol": -1.29}], "agreement": {"margin": 0.1, "all methods": {"on_each_member's_sign": {"agree": 6, "disagree": 0}, "on_each_pair's_order": {"agree": 9, "disagree": 0, "too_close_to_tell": 6}}, "LAK against r²SCAN": {"on_each_member's_sign": {"agree": 6, "disagree": 0}, "on_each_pair's_order": {"agree": 9, "disagree": 0, "too_close_to_tell": 6}, "mean_difference": -0.0283, "mean_absolute_difference_as_percent_of_the_mean_size": 3.3, "mean_absolute_difference_in_changes_between_members_as_percent_of_their_mean_size": 4.5}, "PBEsol against r²SCAN": {"on_each_member's_sign": {"agree": 6, "disagree": 0}, "on_each_pair's_order": {"agree": 9, "disagree": 0, "too_close_to_tell": 6}, "mean_difference": 0.112, "mean_absolute_difference_as_percent_of_the_mean_size": 12.9, "mean_absolute_difference_in_changes_between_members_as_percent_of_their_mean_size": 12.2}}}, {"quantity": "the change that the defect makes in an atom's Ti 2p binding energy, in eV", "methods_and_checks": ["XPS binding energies by ΔSCF in VASP 6.6.1, with plane waves to 420 eV and PAW potentials, in the meta-GGA r²SCAN, the meta-GGA LAK and the GGA PBEsol, each self-consistent. A binding energy is the total energy with one core electron taken from one atom, less the ground state's, with the atoms held. The valence electrons relax about the hole. The hole is spherical and has no spin, and the other core electrons are frozen, so there are no multiplets, spin–orbit splittings, satellites or widths. The structures were relaxed beforehand in our DFT code's r²SCAN. The runs have the one k-point (¼, ¼, 0), 0.2 eV of Gaussian smearing and no spin. The electron goes to the Fermi level, so the cell stays neutral. The hole's periodic images are removed by this study's own model of a Gaussian charge between grounded plates, with the oxide's calculated optical permittivity. The metal's electrons screen the hole, partly on its own atom, whose gain is counted in the bands within about 1 eV of the Fermi level. Holes are made only in the metal and within about 5.5 Å of it, since in so small a cell a further one and its images can pull the oxide's conduction band down to the Fermi level. The defect has the lowest form that a search found near its site, from starts that were built by rule or proposed by learned potentials. It's named as it was built, and its bonds show what it became. Only a few of the added and near atoms have a hole. Most near ones were picked for a bond to an added atom or for the largest change of their potential in our DFT code, so they aren't typical. The Fermi level sets its charge. Its own images are removed by that model too, with the static permittivity and a charge that is fitted to the far atoms' levels. Each binding energy is calculated as a difference from the same line in a gas, and put on an absolute scale by the measured Ti 2p₃/₂ at 465.4 eV in TiCl₄ (as given in Kahk, Faraday Discuss., 236, 364, 2022). A shift uses no measured value. Against measurements, this study's HSE06 values (r²SCAN's at metals) were off on average by 0.32 eV (28.4%) in 55 shifts of atoms at interfaces or defects (with the right sign in 50 of the 51 of 0.3 eV or more), 0.33 eV (12.1%) in 16 shifts between layers (with the right sign in 16 of the 16 of 0.3 eV or more) and 0.42 eV (42% of a typical shift of 1 eV) in 38 lines counted from another element's or from a metal's Fermi level. Our marks are 25% with nine right signs in ten for each of the first two groups, and 0.5 eV for the third. By those, the first misses. Without GeO₂'s values, whose miss led us to change Ge's PAW file, the first group was 0.29 eV (26.6%) off, and the first misses. 49 more measured values have no calculated one. A measured peak's assignment to a bonding is itself often inferred, and some were measured on another shell, as Ga's and Ge's 3d. As a test of the frozen core, HSE06's shifts between gas molecules were set against all-electron ΔSCF in PySCF: Ti 2p was, in one shift, 0.29 eV (7%) too large. Each value is one atom's, in one small model, and atoms of one bonding differ by a few tenths of an eV in a glass. The core is frozen but for the hole."], "members": [{"member": "a vacancy of O (built at O241), 2.0 Å into the amorphous SiO₂ from the electrode's outer plane at interface 1: Ti116, 2.2 Å from the defect's centre, with bonds to five N and one Si", "r²SCAN": -0.14, "LAK": -0.15, "PBEsol": -0.14}, {"member": "a vacancy of O (built at O150), 1.9 Å into the amorphous SiO₂ from the electrode's outer plane at interface 2: Ti5, 1.9 Å from the defect's centre, with bonds to five N and one Si", "r²SCAN": -0.43, "LAK": -0.42, "PBEsol": -0.43}], "agreement": {"margin": 0.1, "all methods": {"on_each_member's_sign": {"agree": 2, "disagree": 0}, "on_each_pair's_order": {"agree": 1, "disagree": 0}}, "LAK against r²SCAN": {"on_each_member's_sign": {"agree": 2, "disagree": 0}, "on_each_pair's_order": {"agree": 1, "disagree": 0}, "mean_difference": 0.0, "mean_absolute_difference_as_percent_of_the_mean_size": 3.5, "mean_absolute_difference_in_changes_between_members_as_percent_of_their_mean_size": 6.9}, "PBEsol against r²SCAN": {"on_each_member's_sign": {"agree": 2, "disagree": 0}, "on_each_pair's_order": {"agree": 1, "disagree": 0}, "mean_difference": 0.0, "mean_absolute_difference_as_percent_of_the_mean_size": 0.0, "mean_absolute_difference_in_changes_between_members_as_percent_of_their_mean_size": 0.0}}}]}